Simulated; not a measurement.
{"formula": "AuTa2F12", "space_group": "P-1", "property": "infrared spectrum", "method": {"name": "r²SCAN+rVV10, from the harmonic vibrations at Γ and the Born charges, with those charges from Berry phases, and with the electronic permittivity in HSE06", "program": "dft", "known_error": "In our tests of r²SCAN on 200 measured infrared and Raman lines of 41 crystals, half of the frequencies were within 1.6% and nine in ten within 7%, soft ones worst, but no intensity was compared with a measurement; none of those tests was on a magnet."}, "notes": ["In our tests HSE06's electronic permittivity was 5% below the measured one in MnO, and 7 to 25% below PBEsol+U's in four oxides.", "By symmetry, the optical modes are 21Ag, seen in Raman spectra alone; and 21Au, seen in infrared spectra alone.", "Only a few kinds of bond are examined in naming a mode's motion, so it may also stretch others.", "The lines are at their harmonic, transverse frequencies. Stability away from Γ wasn't calculated. Intensities are areas, averaged over directions and for a mole of the formula as it's written. A relative one has the largest as 100, and is null where symmetry forbids the line. Only the main shares of the kinetic energy are given.", "The values leave out spin–orbit coupling.", "The remaining notes are on the crystal's structure and ground state.", "Without a U, the gap in r²SCAN+rVV10 of a compound with moments on an open d shell can be several times too narrow.", "With spin–orbit coupling a gap in r²SCAN+rVV10 is usually too narrow, so it needn't be nearer the real one than the gap without.", "r²SCAN+rVV10 can choose the wrong magnetic order, or give one to a crystal that really has none."], "caution": "The crystal's structure or ground state is in some doubt; see the notes after the results.", "structure": {"cell": {"a": 4.973, "b": 5.268, "c": 8.708, "alpha": 78.97, "beta": 89.99, "gamma": 72.15}, "sites": [["Au", "1a", 0, 0, 0], ["Ta", "2i", 0.2435, 0.5437, 0.7199], ["F", "2i", 0.1289, 0.2311, 0.2755], ["F", "2i", 0.1563, 0.2929, 0.6229], ["F", "2i", 0.179, 0.3136, 0.9226], ["F", "2i", 0.3284, 0.754, 0.5438], ["F", "2i", 0.3141, 0.7672, 0.8703], ["F", "2i", 0.372, 0.6558, 0.2253]], "relaxed_in": "r²SCAN+rVV10", "starting_structure": "a guess, made by putting other elements into another crystal's structure, and relaxing or resizing it with learned potentials"}, "values": {"infrared_active_lines": 21, "strongest_line_cm-1": 599, "its_intensity_km_per_mol": 973, "total_intensity_km_per_mol": 4213, "highest_polar_longitudinal_frequency_cm-1": 740, "lines": [{"frequency_cm-1": 54, "symmetry": "Ag", "relative_intensity": null, "raman_active": true, "kinetic_energy": "Ta 60%, F 40%", "motion": "shifts TaF₆ groups"}, {"frequency_cm-1": 59, "symmetry": "Ag", "relative_intensity": null, "raman_active": true, "kinetic_energy": "Ta 62%, F 38%", "motion": "shifts TaF₆ groups"}, {"frequency_cm-1": 66, "symmetry": "Au", "relative_intensity": 0, "raman_active": false, "kinetic_energy": "F 53%, Au 38%"}, {"frequency_cm-1": 73, "symmetry": "Ag", "relative_intensity": null, "raman_active": true, "kinetic_energy": "Ta 59%, F 41%", "motion": "shifts TaF₆ groups"}, {"frequency_cm-1": 80, "symmetry": "Au", "relative_intensity": 1, "raman_active": false, "kinetic_energy": "F 76%, Au 20%", "motion": "turns TaF₆ groups"}, {"frequency_cm-1": 87, "symmetry": "Au", "relative_intensity": 0, "raman_active": false, "kinetic_energy": "Au 55%, F 33%"}, {"frequency_cm-1": 96, "symmetry": "Ag", "relative_intensity": null, "raman_active": true, "kinetic_energy": "F 97%", "motion": "turns TaF₆ groups"}, {"frequency_cm-1": 104, "symmetry": "Ag", "relative_intensity": null, "raman_active": true, "kinetic_energy": "F 100%", "motion": "turns TaF₆ groups"}, {"frequency_cm-1": 109, "symmetry": "Au", "relative_intensity": 2, "raman_active": false, "kinetic_energy": "F 78%, Au 18%"}, {"frequency_cm-1": 114, "symmetry": "Au", "relative_intensity": 0, "raman_active": false, "kinetic_energy": "F 81%, Au 16%"}, {"frequency_cm-1": 128, "symmetry": "Ag", "relative_intensity": null, "raman_active": true, "kinetic_energy": "F 95%", "motion": "bends TaF₆ groups"}, {"frequency_cm-1": 142, "symmetry": "Au", "relative_intensity": 7, "raman_active": false, "kinetic_energy": "F 76%, Au 18%"}, {"frequency_cm-1": 151, "symmetry": "Ag", "relative_intensity": null, "raman_active": true, "kinetic_energy": "F 86%"}, {"frequency_cm-1": 161, "symmetry": "Au", "relative_intensity": 9, "raman_active": false, "kinetic_energy": "F 89%", "motion": "bends TaF₆ groups"}, {"frequency_cm-1": 161, "symmetry": "Ag", "relative_intensity": null, "raman_active": true, "kinetic_energy": "F 95%", "motion": "bends TaF₆ groups"}, {"frequency_cm-1": 162, "symmetry": "Au", "relative_intensity": 5, "raman_active": false, "kinetic_energy": "F 65%, Au 18%, Ta 17%", "motion": "bends TaF₆ groups"}, {"frequency_cm-1": 178, "symmetry": "Ag", "relative_intensity": null, "raman_active": true, "kinetic_energy": "F 90%", "motion": "bends TaF₆ groups"}, {"frequency_cm-1": 188, "symmetry": "Au", "relative_intensity": 24, "raman_active": false, "kinetic_energy": "F 80%, Ta 19%", "motion": "bends TaF₆ groups"}, {"frequency_cm-1": 193, "symmetry": "Au", "relative_intensity": 18, "raman_active": false, "kinetic_energy": "F 69%, Ta 28%", "motion": "bends TaF₆ groups"}, {"frequency_cm-1": 203, "symmetry": "Ag", "relative_intensity": null, "raman_active": true, "kinetic_energy": "F 88%", "motion": "bends TaF₆ groups"}, {"frequency_cm-1": 218, "symmetry": "Au", "relative_intensity": 2, "raman_active": false, "kinetic_energy": "F 88%", "motion": "bends TaF₆ groups"}, {"frequency_cm-1": 235, "symmetry": "Ag", "relative_intensity": null, "raman_active": true, "kinetic_energy": "F 91%", "motion": "bends TaF₆ groups"}, {"frequency_cm-1": 235, "symmetry": "Au", "relative_intensity": 7, "raman_active": false, "kinetic_energy": "F 85%", "motion": "bends TaF₆ groups"}, {"frequency_cm-1": 249, "symmetry": "Ag", "relative_intensity": null, "raman_active": true, "kinetic_energy": "F 91%", "motion": "bends TaF₆ groups"}, {"frequency_cm-1": 274, "symmetry": "Au", "relative_intensity": 1, "raman_active": false, "kinetic_energy": "F 99%", "motion": "bends TaF₆ groups"}, {"frequency_cm-1": 280, "symmetry": "Ag", "relative_intensity": null, "raman_active": true, "kinetic_energy": "F 99%", "motion": "bends TaF₆ groups"}, {"frequency_cm-1": 298, "symmetry": "Ag", "relative_intensity": null, "raman_active": true, "kinetic_energy": "F 96%", "motion": "bends TaF₆ groups"}, {"frequency_cm-1": 316, "symmetry": "Au", "relative_intensity": 6, "raman_active": false, "kinetic_energy": "F 89%", "motion": "bends TaF₆ groups"}, {"frequency_cm-1": 338, "symmetry": "Ag", "relative_intensity": null, "raman_active": true, "kinetic_energy": "F 96%", "motion": "bends TaF₆ groups"}, {"frequency_cm-1": 365, "symmetry": "Au", "relative_intensity": 8, "raman_active": false, "kinetic_energy": "F 91%", "motion": "bends TaF₆ groups"}, {"frequency_cm-1": 403, "symmetry": "Ag", "relative_intensity": null, "raman_active": true, "kinetic_energy": "F 97%", "motion": "stretches Ta–F antisymmetrically"}, {"frequency_cm-1": 451, "symmetry": "Au", "relative_intensity": 78, "raman_active": false, "kinetic_energy": "F 96%", "motion": "stretches Ta–F antisymmetrically"}, {"frequency_cm-1": 504, "symmetry": "Au", "relative_intensity": 78, "raman_active": false, "kinetic_energy": "F 95%", "motion": "stretches Ta–F antisymmetrically"}, {"frequency_cm-1": 536, "symmetry": "Ag", "relative_intensity": null, "raman_active": true, "kinetic_energy": "F 96%", "motion": "stretches Ta–F antisymmetrically"}, {"frequency_cm-1": 599, "symmetry": "Au", "relative_intensity": 100, "raman_active": false, "kinetic_energy": "F 86%", "motion": "stretches Ta–F antisymmetrically"}, {"frequency_cm-1": 611, "symmetry": "Ag", "relative_intensity": null, "raman_active": true, "kinetic_energy": "F 86%", "motion": "stretches Ta–F antisymmetrically"}, {"frequency_cm-1": 649, "symmetry": "Au", "relative_intensity": 32, "raman_active": false, "kinetic_energy": "F 94%", "motion": "stretches Ta–F antisymmetrically"}, {"frequency_cm-1": 663, "symmetry": "Ag", "relative_intensity": null, "raman_active": true, "kinetic_energy": "F 91%", "motion": "stretches Ta–F antisymmetrically"}, {"frequency_cm-1": 673, "symmetry": "Ag", "relative_intensity": null, "raman_active": true, "kinetic_energy": "F 93%", "motion": "stretches Ta–F"}, {"frequency_cm-1": 677, "symmetry": "Au", "relative_intensity": 41, "raman_active": false, "kinetic_energy": "F 91%", "motion": "stretches Ta–F antisymmetrically"}, {"frequency_cm-1": 723, "symmetry": "Au", "relative_intensity": 12, "raman_active": false, "kinetic_energy": "F 98%", "motion": "stretches Ta–F"}, {"frequency_cm-1": 730, "symmetry": "Ag", "relative_intensity": null, "raman_active": true, "kinetic_energy": "F 95%", "motion": "stretches Ta–F"}]}, "ground_state": {"method": "r²SCAN+rVV10", "program": "dft", "energy_above_hull_meV_per_atom": 19, "magnetic_order": "ferromagnetic", "kind_of_order_is_decided_in_this_method": false}, "notes_on_the_results": {"notes": ["The Born charges, as means over directions and each element's atoms, are 2.38 for Au, 5.31 for Ta and −1.08 for F. A line's dipole needn't follow from the mean Born charges, since their principal values run from 1.53 to 2.95 for Au and from −2.55 to −0.48 for F.", "The remaining notes are on the crystal's structure and ground state.", "The magnetic order is undecided, since the lowest states are too close to rank with confidence."]}, "run_times": {"this_property": ["r²SCAN+rVV10 finite-difference Γ-point phonons with their ground state (15 atoms, 80 k-points, spin-polarised): 8.0 min on 16 vCPUs (Intel Xeon).", "r²SCAN+rVV10 single point with Berry-phase polarisation, 46 runs (15 atoms, 144 k-points, spin-polarised): 12 to 72 s each on 16 vCPUs, summing to 25 min.", "HSE06 single point (15 atoms, 24 k-points, spin-polarised): 16 s on 16 vCPUs (AMD EPYC).", "HSE06 DFPT permittivity and Born charges with their ground state (15 atoms, 24 k-points, further k-points of its own for the field's response, spin-polarised): 7.0 min on 32 vCPUs (Intel Xeon).", "Together these used 12 vCPU-hours."]}}